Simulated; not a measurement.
{"formula": "BeF2", "space_group": "P6_222", "property": "spin–orbit splittings at the band edges", "method": {"name": "r²SCAN with spin–orbit coupling", "program": "dft", "known_error": "In our tests on 11 semiconductors with no atom heavier than tellurium, r²SCAN's split-off energies were typically 5% under the measured ones (in Carrier and Wei, arXiv:cond-mat/0403409), while its gaps are usually too narrow, and its spin splittings have had only one test against measurement (Sakano et al., arXiv:1205.3005)."}, "notes": ["The bands, and so the gap, were made self-consistent with spin–orbit coupling, with no atom moved.", "The remaining notes are on the crystal's structure and ground state.", "A real form can lie above another if it is made at high pressure or temperature. DFT can also misrank two forms, as r²SCAN puts rutile above anatase, and hcp Co above bcc.", "The gap of a halide in r²SCAN is typically 25 to 35% too narrow, by our tests."], "caution": "The crystal's structure or ground state is in some doubt; see the notes after the results.", "values": {"r²SCAN_gap_without_the_coupling_eV": 8.96, "r²SCAN_gap_with_the_coupling_eV": 8.96, "valence_top_at": "M", "conduction_bottom_at": "Γ", "valence_spin_splitting_meV": 0, "valence_spin_splitting_coefficient_α_eV_Å": "under 0.05", "conduction_spin_splitting_meV": 0, "conduction_spin_splitting_coefficient_α_eV_Å": "under 0.05"}, "structure": {"cell": {"a": 4.862, "c": 5.33}, "sites": [["Be", "3c", 0.5, 0, 0], ["F", "6j", 0.2093, 0.4186, 0.5]], "relaxed_in": "r²SCAN", "starting_structure": "a calculated one from the Materials Project"}, "ground_state": {"method": "r²SCAN", "program": "dft", "energy_above_hull_meV_per_atom": 10, "magnetic_order": "none"}, "notes_on_the_results": {"notes": ["Without the coupling, neither edge is a threefold level that lies clear of the other bands, so no split-off energy is given.", "Spins at the valence edge: the band's two branches lie within 1 meV of each other. Near M they have no splitting that is linear in k, or one with a coefficient under 0.05 eV Å. The fit gives about 0.026, which is too small to be resolved here.", "Spins at the conduction edge: the band's two branches lie within 1 meV of each other. Near Γ they have no splitting that is linear in k, or one with a coefficient under 0.05 eV Å.", "The remaining notes are on the crystal's structure and ground state.", "The crystal lies 10 meV per atom above another structure of this formula, a measured one (COD 4324085) in space group P3_121."]}, "run_times": {"this_property": ["r²SCAN+SOC single point with band energies (9 atoms, 5×5×5 k-mesh, with a search for the band edges over many further k-points): 6 s on 16 vCPUs (AMD EPYC)."]}}